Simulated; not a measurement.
{"film": "amorphous HfO₂", "gas": "HBr", "bond": "Hf–O", "reaction": "Hf–O + HBr → Hf–Br + H–O", "method": "Plane-wave PAW DFT in VASP 6.6.1, at Γ, in fixed periodic cells with one molecule and no spin. The learned potential PET-MAD, with D3(BJ), proposed paths from each bond's roomiest sides, chose the bonds that DFT repeats, and chose the optimiser's steps. r²SCAN+rVV10 converged every minimum and saddle on its own forces at 400 eV, and relaxed down both sides of each saddle. Vibrations, and the energies that an outcome or a doubt quotes, are also at those settings. The other energies are single points at those structures, at 600 eV and with harder PAW datasets for most non-metals, in r²SCAN+rVV10, r²SCAN, rev-vdW-DF2 and PBE0-D3(BJ), of which the last three may prefer other structures. The top and the products were also tried as a triplet and with opposed spins, in r²SCAN+rVV10.", "cells": "The film is modelled by 6 periodic cells, with no surface, which were chosen from 12 for a low energy and a wide gap. First the learned potential PET-MAD-S 1.6 quenched them from the melt at a median of about 70 K/ps, with springs to keep hot anions from pairing. r²SCAN, in an earlier build of our DFT code, then aged each by keeping whichever of over 100 local disturbances lowered it, and r²SCAN+rVV10 relaxed it to zero stress. This record uses 3 of them, with their atoms relaxed again in VASP.", "atoms_in_a_cell": {"Hf": 36, "O": 72}, "check_against_measurements": "These reactions missed our check against the literature, which is thin, and covers only H₂O and H₂ at Si–O, Ge–O, Si–Si and Si–N. With zero-point energies, r²SCAN+rVV10's lowest energies of reaction were 0.5 to 1.6 eV under four measured enthalpies, in silica, a sodium silicate and amorphous silicon, with one sign right. That mean error of 1.1 eV, or 530% of their size, misses both our first mark of 35% and the looser 0.3 eV that replaced it. Looking afterwards, we found each measured value between our lowest and typical ones, so these quickly made cells' most strained bonds are probably weaker than those that such measurements see. Only two of three measured orders were right, as H₂ came out harder to free from silicon than from its nitride. Two barriers met their mark of 25% on average, which says little: H₂'s release from silicon was 36% too high, and SiO₂'s typical barrier for H₂O matched a value that a model only extrapolates from the growth of cracks.", "known_errors": "In 14 such reactions of small molecules, all four functionals put the top too low against CCSD(T), by 0.16 to 0.23 eV on average (12 to 18%). So their agreement doesn't bound the error, and a rate may be 10³ to 10⁴ times too high at 25 °C, though tunnelling would raise the true one. Their energies of reaction were 0.03 to 0.05 eV off (4 to 8%). At 26 bonds in films, none of them a sulphide or selenide, our second DFT code agreed in r²SCAN+rVV10 to about 0.01 eV (1 to 2%). So did a 2×2×2 mesh, but for In₂O₃ and silicon's Si–Si, where it was 0.05 to 0.08 eV higher (3 to 13%). The search can miss the molecule's lowest pose near a bond, which leaves a barrier too low. The rest is by the learned potential. In a cell twice as wide, tops moved by 0.05 eV on average (3%) and products by 0.08 eV (13%), mostly down. The choice of random bonds leaves a typical value unsure by about 0.2 eV (11% of a top, and 27% of an energy of reaction), and a lowest value depends on these cells' few most strained bonds. The search is less sure in a film with a metal. In three of six such cases, twice the effort found a top or products 0.3 to 0.4 eV lower (about half the lowest values' mean size). It moved medians by up to 0.4 eV (45% of their mean size) for H₂O, and by up to 1.9 eV (160%) for HBr in Al₂O₃, so a large molecule's typical values in a dense film mean little.", "definitions": "The molecule H–Y splits across one of the film's bonds M–X, to give M–Y and X–H. Here M is Hf, X is O, and Y is the molecule's Br. At a metal, Y usually ends among several cations, of which M is only one and needn't be the nearest, so a film's different bonds can give much the same products. Energies over the free gas include the strain of making room in a cell of fixed volume, which a surface would spare, and which can outweigh the bonds' own energies in a dense film or for a large molecule. The molecule reacts alone, inside the film. A second molecule, a surface, a charge or a radical can lower the barrier greatly. Other reactions, as where H goes to an atom that isn't bonded to M, weren't searched, and may be easier or end lower. These products too may lie lower once they have moved further apart. The top is the path's highest saddle, and the barrier counts from the lowest minimum found before it, which is usually the intact molecule near the bond or bound to M. Its way through the film to that minimum isn't included, and may be the slower step. The potential also proposed other forms of the molecule and of the products near the path's two ends, and the ways between those and the path weren't followed. The energy of reaction is that of the products' lowest form found. Where the film relaxed lower once the gas was taken away, energies count from that. Rates are for one bond, by harmonic transition-state theory, with no tunnelling or back reaction. Only the molecule, M, X and X's own H vibrate, none more softly than 60 cm⁻¹. A prefactor goes with the barrier as given, and so holds the zero-point term. The rate at 1 bar is the rate once there times the chance that a molecule is there, in equilibrium with an ideal gas, and free energies have each gas at 1 bar. The film needn't last at these temperatures.", "search": "The cells have 716 such bonds. The potential searched 24 at random, and 24 more whose tops or products were their cell's lowest in a quicker look at the rest. At the random ones it found the molecule falling apart once it was put there at 12, the molecule splitting at another bond first at 6, products that didn't last at 3, a saddle at 2 and other bonds reacting too or instead at 1. Those counts aren't DFT's.", "summary_eV": {"the lowest top over the free gas": {"note": "Of the 7 bonds studied, the molecule falls apart from a start with the bond already open at 3, splits at another bond first at 2 and falls apart with no barrier once it's put there at 2. The lowest start from which it falls apart lies about 0.9 eV over the free gas, in r²SCAN+rVV10. By the potential, the molecule splits at another bond first at 6 of 24 random bonds, so it may have easier ways to react."}, "the barrier at the bond with the lowest top": {"note": "Of the 7 bonds studied, the molecule falls apart from a start with the bond already open at 3, splits at another bond first at 2 and falls apart with no barrier once it's put there at 2. By the potential, the molecule splits at another bond first at 6 of 24 random bonds, so it may have easier ways to react."}, "the lowest energy of reaction": {"r²SCAN+rVV10": -0.26, "r²SCAN": 0.22, "rev-vdW-DF2": 0.1, "PBE0-D3(BJ)": -0.51}, "a typical top over the free gas": {"note": "Of the 3 typical bonds studied, the molecule falls apart from a start with the bond already open at 3."}, "a typical barrier": {"note": "None is given at a metal, where it would mostly measure dragging a bound molecule from another cation to a crowded bond."}, "a typical energy of reaction": {"r²SCAN+rVV10": 2.17, "r²SCAN": 2.67, "rev-vdW-DF2": 2.34, "PBE0-D3(BJ)": 1.93, "note": "It's over 3 bonds. The potential found a path of this reaction's own at only 14 of 24 random bonds. A doubt at one of them: With the gas taken from the path's start, the film relaxes to a form 0.27 eV over its first, so energies over the bare film may be too high by as much. A doubt at one of them: With the gas taken from the path's start, the film relaxes to a form 0.28 eV over its first, so energies over the bare film may be too high by as much."}}, "methods_agree_on": {"the sign of the lowest energy of reaction": false, "the sign of a typical energy of reaction": true, "the order of their energies of reaction": false}, "bonds": [{"cell": 1, "atoms_M_and_X": [16, 87], "chosen_for": "being typical", "outcome": "With the bond already open, the molecule falls apart. It was let go from a structure that the potential had relaxed with the molecule held together, which is no minimum, and which r²SCAN+rVV10 at 400 eV puts about 4.2 eV over the free gas. ", "over_the_free_gas_and_the_bare_film_eV": {"products": {"r²SCAN+rVV10": 2.53, "r²SCAN": 3.02, "rev-vdW-DF2": 2.73, "PBE0-D3(BJ)": 2.27}}, "r²SCAN+rVV10": {"zero-point_energies_to_add_eV": {"products": 0.17}, "bare_film": {"M's_neighbours_Å": "O 1.93, O 2.08, O 2.08, O 2.10, O 2.12, O 2.20", "X's_neighbours_Å": "Hf 2.10, Hf 2.12, Hf 2.14, Hf 2.75", "angles_at_X_from_M_degrees": [89, 102, 137], "distances_Å": {"M–X": 2.12}, "Bader_charges": {"M": 2.63, "X": -1.33}, "gap_at_Γ_eV": {"r²SCAN+rVV10": 4.43, "PBE0-D3(BJ)": 6.33}}, "products": {"distances_Å": {"M–X": 3.46, "M–Y": 2.55, "Y–H": 2.15, "X–H": 0.98}, "Bader_charges": {"M": 2.54, "X": -1.34, "Y": -0.57, "H": 0.62}, "Y's_neighbours_Å": "Hf 2.55, Hf 2.63, Hf 3.27", "other_bonds_changed": {"made": {"Hf–O": 2, "Hf–Br(Y)": 1}}, "gap_at_Γ_eV": {"r²SCAN+rVV10": 3.79, "PBE0-D3(BJ)": 5.55}}, "atoms_about_M_in_the_products_Å": "Hf(M) 0.00 0.00 0.00; O -1.01 -1.34 1.06; O 0.66 -1.71 -0.86; O 1.01 0.11 1.81; O -1.26 0.11 -1.66; O -0.50 2.03 0.02; Br(Y) 2.10 1.36 -0.48; H(H) 1.85 0.08 -2.19; O -2.65 0.89 0.90; O(X) 1.51 0.05 -3.11; Hf 3.15 0.37 1.71; Hf -0.53 0.70 -3.64; Hf 1.28 -2.36 -2.84; O 3.15 -1.60 -1.93; O -0.41 -1.54 -3.75; O 0.83 2.33 -3.96; O 3.90 1.36 -2.30; O 1.95 4.24 -0.91; O 4.40 2.67 0.13; Hf 2.81 1.67 -4.01; Hf 4.80 -0.40 -1.97; O 2.37 -2.23 -4.67; O 4.26 0.00 -4.24; O 2.33 0.75 -5.68", "rates": {"25 °C": {"free_energy_of_reaction_eV": 3.17}, "400 °C": {"free_energy_of_reaction_eV": 3.8}, "900 °C": {"free_energy_of_reaction_eV": 4.62}}}}, {"cell": 1, "atoms_M_and_X": [36, 43], "chosen_for": "a low top", "outcome": "By DFT, the molecule splits at another bond first, so only these products are given, as DFT relaxed them from the potential's. M and X stay bonded in the products.", "over_the_free_gas_and_the_bare_film_eV": {"products": {"r²SCAN+rVV10": 1.22, "r²SCAN": 1.74, "rev-vdW-DF2": 1.37, "PBE0-D3(BJ)": 1.08}}, "r²SCAN+rVV10": {"zero-point_energies_to_add_eV": {"products": 0.16}, "bare_film": {"M's_neighbours_Å": "O 2.11, O 2.12, O 2.17, O 2.17, O 2.17, O 2.19, O 2.21", "X's_neighbours_Å": "Hf 2.04, Hf 2.05, Hf 2.21", "angles_at_X_from_M_degrees": [93, 122], "distances_Å": {"M–X": 2.21}, "Bader_charges": {"M": 2.66, "X": -1.29}, "gap_at_Γ_eV": {"r²SCAN+rVV10": 4.43, "PBE0-D3(BJ)": 6.33}}, "products": {"distances_Å": {"M–X": 2.23, "M–Y": 3.01, "Y–H": 1.9, "X–H": 0.99}, "Bader_charges": {"M": 2.63, "X": -1.36, "Y": -0.63, "H": 0.59}, "Y's_neighbours_Å": "Hf 2.79, Hf 3.01, Hf 3.13", "other_bonds_changed": {"made": {"Hf–O": 3, "Hf–Br(Y)": 2}, "parted": {"Hf–O": 2}}, "gap_at_Γ_eV": {"r²SCAN+rVV10": 3.86, "PBE0-D3(BJ)": 5.58}}, "atoms_about_M_in_the_products_Å": "Hf(M) 0.00 0.00 0.00; O 0.79 -1.87 -0.25; O 1.67 0.86 -0.84; O 1.44 -0.04 1.50; O -1.29 -1.23 1.19; O(X) -1.97 -0.16 -1.04; O -0.61 1.62 1.41; H(H) -1.92 0.75 -1.43; O 0.18 -0.89 -2.35; Br(Y) -0.66 1.95 -2.19; Hf -1.66 -1.72 -2.52; O -2.49 -2.66 -0.85; O -3.61 0.70 0.81; Hf -3.77 -0.96 -0.25; O -2.50 3.11 0.29; O 0.74 3.89 -0.66; O -2.03 -0.41 -4.09; O 0.53 0.96 -4.64; O -3.81 -1.40 -2.64; O -4.53 0.64 -1.59; O -3.51 2.75 -2.48; Hf -3.72 0.74 -3.47; O -1.46 4.81 -1.78; Hf -2.22 3.87 -3.49; O -0.19 4.08 -4.06", "rates": {"25 °C": {"free_energy_of_reaction_eV": 1.85}, "400 °C": {"free_energy_of_reaction_eV": 2.48}, "900 °C": {"free_energy_of_reaction_eV": 3.29}}}}, {"cell": 1, "atoms_M_and_X": [36, 75], "chosen_for": "a low top", "outcome": "By DFT, the molecule splits at another bond first, so only these products are given, as DFT relaxed them from the potential's. M and X stay bonded in the products.", "over_the_free_gas_and_the_bare_film_eV": {"products": {"r²SCAN+rVV10": 1.11, "r²SCAN": 1.62, "rev-vdW-DF2": 1.34, "PBE0-D3(BJ)": 0.91}}, "r²SCAN+rVV10": {"zero-point_energies_to_add_eV": {"products": 0.17}, "bare_film": {"M's_neighbours_Å": "O 2.11, O 2.12, O 2.17, O 2.17, O 2.17, O 2.19, O 2.21", "X's_neighbours_Å": "Hf 2.13, Hf 2.17, Hf 2.18, Hf 2.27", "angles_at_X_from_M_degrees": [101, 106, 130], "distances_Å": {"M–X": 2.17}, "Bader_charges": {"M": 2.66, "X": -1.31}, "gap_at_Γ_eV": {"r²SCAN+rVV10": 4.43, "PBE0-D3(BJ)": 6.33}}, "products": {"distances_Å": {"M–X": 2.1, "M–Y": 2.88, "Y–H": 2.54, "X–H": 1.0}, "Bader_charges": {"M": 2.64, "X": -1.34, "Y": -0.65, "H": 0.63}, "Y's_neighbours_Å": "Hf 2.76, Hf 2.88", "other_bonds_changed": {"made": {"Hf–O": 4, "Hf–Br(Y)": 1}, "parted": {"Hf–O(X)": 1, "Hf–O": 2}}, "gap_at_Γ_eV": {"r²SCAN+rVV10": 3.42, "PBE0-D3(BJ)": 5.11}}, "atoms_about_M_in_the_products_Å": "Hf(M) 0.00 0.00 0.00; O 0.90 -1.83 -0.38; O -1.72 -0.34 -1.11; O -1.09 -1.30 1.20; O(X) 1.77 0.93 -0.65; O -0.42 1.57 1.42; O 1.64 -0.11 1.48; H(H) 1.86 1.22 -1.59; Br(Y) -0.54 1.83 -2.16; O 0.47 -1.04 -2.67; Hf 3.35 -0.46 0.06; O 3.04 -1.02 -1.99; O 2.47 2.54 1.45; O 0.96 3.84 -0.69; Hf 2.83 3.03 -0.60; Hf 2.17 0.07 -3.65; O 2.70 1.93 -2.64; O 4.21 1.44 -0.03; O 0.61 0.91 -4.66; O -3.35 2.69 -2.54; Hf -1.98 3.77 -3.50; O 0.04 4.02 -4.11", "rates": {"25 °C": {"free_energy_of_reaction_eV": 1.75}, "400 °C": {"free_energy_of_reaction_eV": 2.37}, "900 °C": {"free_energy_of_reaction_eV": 3.17}}}}, {"cell": 2, "atoms_M_and_X": [23, 79], "chosen_for": "being typical", "outcome": "With the bond already open, the molecule falls apart. It was let go from a structure that the potential had relaxed with the molecule held together, which is no minimum, and which r²SCAN+rVV10 at 400 eV puts about 4.6 eV over the free gas. ", "over_the_free_gas_and_the_bare_film_eV": {"products": {"r²SCAN+rVV10": 2.52, "r²SCAN": 3.03, "rev-vdW-DF2": 2.64, "PBE0-D3(BJ)": 2.34}}, "r²SCAN+rVV10": {"zero-point_energies_to_add_eV": {"products": 0.19}, "bare_film": {"M's_neighbours_Å": "O 2.00, O 2.08, O 2.09, O 2.15, O 2.26, O 2.27, O 2.47", "X's_neighbours_Å": "Hf 2.04, Hf 2.23, Hf 2.26, Hf 2.32", "angles_at_X_from_M_degrees": [103, 114, 137], "distances_Å": {"M–X": 2.26}, "Bader_charges": {"M": 2.65, "X": -1.36}, "gap_at_Γ_eV": {"r²SCAN+rVV10": 4.24, "PBE0-D3(BJ)": 6.11}}, "products": {"distances_Å": {"M–X": 3.81, "M–Y": 2.81, "Y–H": 2.39, "X–H": 0.97}, "Bader_charges": {"M": 2.58, "X": -1.31, "Y": -0.62, "H": 0.63}, "Y's_neighbours_Å": "Hf 2.69, Hf 2.69, Hf 2.69, Hf 2.81", "other_bonds_changed": {"made": {"Hf–O": 6, "Hf–Br(Y)": 3, "Hf(M)–O": 2}, "parted": {"Hf–O": 4, "Hf(M)–O": 2}}, "gap_at_Γ_eV": {"r²SCAN+rVV10": 3.84, "PBE0-D3(BJ)": 5.67}}, "atoms_about_M_in_the_products_Å": "Hf(M) 0.00 0.00 0.00; O 1.43 -0.49 -1.35; O -0.83 -1.15 1.46; O 1.59 1.37 0.15; O -0.77 1.85 0.70; O -0.54 1.21 -1.71; O -0.34 -2.29 -0.87; Br(Y) -2.59 -0.50 -0.97; H(H) -2.73 0.98 0.91; O -0.99 1.09 3.48; O(X) -3.10 1.51 1.62; Hf -1.51 -2.21 -2.74; Hf -2.35 1.52 -2.73; Hf -1.64 2.92 2.17; O -3.88 -0.98 1.47; O -4.49 1.51 -0.62; O -3.43 -2.62 -2.61; Hf -5.13 -0.46 -0.10; Hf -4.21 0.39 3.10; O -3.33 4.02 1.48; Hf -4.96 2.74 1.05; O -5.65 0.83 1.56; O -4.75 2.55 3.19", "rates": {"25 °C": {"free_energy_of_reaction_eV": 3.2}, "400 °C": {"free_energy_of_reaction_eV": 3.85}, "900 °C": {"free_energy_of_reaction_eV": 4.68}}}, "doubts": ["Some of these results are doubtful; see the notes after them."], "notes_on_the_results": {"doubts": ["With the gas taken from the path's start, the film relaxes to a form 0.27 eV over its first, so energies over the bare film may be too high by as much."]}}, {"cell": 2, "atoms_M_and_X": [30, 50], "chosen_for": "being typical", "outcome": "With the bond already open, the molecule falls apart. It was let go from a structure that the potential had relaxed with the molecule held together, which is no minimum, and which r²SCAN+rVV10 at 400 eV puts about 4.5 eV over the free gas. ", "over_the_free_gas_and_the_bare_film_eV": {"products": {"r²SCAN+rVV10": 1.47, "r²SCAN": 1.97, "rev-vdW-DF2": 1.65, "PBE0-D3(BJ)": 1.2}}, "r²SCAN+rVV10": {"zero-point_energies_to_add_eV": {"products": 0.19}, "bare_film": {"M's_neighbours_Å": "O 1.97, O 2.01, O 2.03, O 2.11, O 2.21, O 2.27", "X's_neighbours_Å": "Hf 2.06, Hf 2.21, Hf 2.28, Hf 2.38", "angles_at_X_from_M_degrees": [92, 97, 121], "distances_Å": {"M–X": 2.21}, "Bader_charges": {"M": 2.61, "X": -1.35}, "gap_at_Γ_eV": {"r²SCAN+rVV10": 4.24, "PBE0-D3(BJ)": 6.11}}, "products": {"distances_Å": {"M–X": 4.01, "M–Y": 2.91, "Y–H": 2.56, "X–H": 0.98}, "Bader_charges": {"M": 2.6, "X": -1.31, "Y": -0.61, "H": 0.63}, "Y's_neighbours_Å": "Hf 2.66, Hf 2.79, Hf 2.90, Hf 2.91", "other_bonds_changed": {"made": {"Hf–O": 9, "Hf–Br(Y)": 3, "Hf(M)–O": 3}, "parted": {"Hf–O": 6, "Hf(M)–O": 2}}, "gap_at_Γ_eV": {"r²SCAN+rVV10": 4.11, "PBE0-D3(BJ)": 5.9}}, "atoms_about_M_in_the_products_Å": "Hf(M) 0.00 0.00 0.00; O -0.91 0.38 -1.76; O 0.51 -2.02 -0.01; O -1.62 0.80 1.11; O 0.35 2.10 -0.15; O 1.03 -0.01 1.87; O 2.18 0.12 -0.46; Br(Y) -2.41 -1.60 0.31; H(H) -3.04 0.57 -0.90; O -2.25 2.83 -0.72; O -1.86 -1.90 -2.57; O(X) -3.94 0.54 -0.52; Hf -3.88 0.35 1.67; O -1.60 -4.23 -0.45; O -3.84 2.38 1.39; Hf -2.75 -4.00 1.40; O -4.51 -1.11 -2.59; Hf -4.68 2.60 -0.51; Hf -5.11 -1.73 -0.75; O -4.53 -3.33 0.31; O -4.61 2.11 -2.47; O -5.58 -0.83 0.91; O -6.33 1.56 -0.39", "rates": {"25 °C": {"free_energy_of_reaction_eV": 2.13}, "400 °C": {"free_energy_of_reaction_eV": 2.75}, "900 °C": {"free_energy_of_reaction_eV": 3.56}}}, "doubts": ["Some of these results are doubtful; see the notes after them."], "notes_on_the_results": {"doubts": ["With the gas taken from the path's start, the film relaxes to a form 0.28 eV over its first, so energies over the bare film may be too high by as much."]}}, {"cell": 3, "atoms_M_and_X": [23, 47], "chosen_for": "low products", "outcome": "Once put beside the bond, the molecule falls apart with no barrier. It was let go from a structure that the potential had relaxed with the molecule held together, which is no minimum, and which r²SCAN+rVV10 at 400 eV puts about 2.8 eV over the free gas. The products' lowest form is 0.25 eV under the path's own end. M and X are still bonded at the path's end, so any barrier to their parting isn't included.", "over_the_free_gas_and_the_bare_film_eV": {"products": {"r²SCAN+rVV10": -0.26, "r²SCAN": 0.22, "rev-vdW-DF2": 0.1, "PBE0-D3(BJ)": -0.51}}, "r²SCAN+rVV10": {"zero-point_energies_to_add_eV": {"products": 0.19}, "bare_film": {"M's_neighbours_Å": "O 2.00, O 2.08, O 2.08, O 2.10, O 2.16, O 2.25", "X's_neighbours_Å": "Hf 2.03, Hf 2.08, Hf 2.35", "angles_at_X_from_M_degrees": [111, 139], "distances_Å": {"M–X": 2.08}, "Bader_charges": {"M": 2.63, "X": -1.3}, "gap_at_Γ_eV": {"r²SCAN+rVV10": 4.54, "PBE0-D3(BJ)": 6.44}}, "products": {"distances_Å": {"M–X": 3.53, "M–Y": 2.79, "Y–H": 3.35, "X–H": 0.98}, "Bader_charges": {"M": 2.62, "X": -1.35, "Y": -0.64, "H": 0.64}, "Y's_neighbours_Å": "Hf 2.73, Hf 2.79, Hf 2.97", "other_bonds_changed": {"made": {"Hf–O(X)": 2, "Hf–Br(Y)": 2}, "parted": {"Hf–O(X)": 1}}, "gap_at_Γ_eV": {"r²SCAN+rVV10": 4.47, "PBE0-D3(BJ)": 6.25}}, "atoms_about_M_in_the_products_Å": "Hf(M) 0.00 0.00 0.00; O -1.08 0.99 1.38; O -0.87 -1.81 -0.54; O 0.92 -0.44 -1.81; O -1.68 0.67 -1.03; O 2.14 -0.14 0.45; O 1.11 2.38 0.22; Br(Y) 0.27 -1.49 2.34; Hf -0.05 -2.12 -2.50; Hf 2.92 -0.95 -1.53; H(H) 1.31 -3.20 -0.34; O(X) 2.18 -2.75 -0.37; Hf 2.82 -2.06 1.52; O -0.59 -4.28 -0.03; O -1.81 -3.39 2.11; O 1.64 -3.19 -2.67; O 4.30 -1.57 0.16; O 1.93 -3.96 1.82; O 3.06 -1.33 3.43; Hf -0.01 -4.42 2.01; O 4.19 -2.39 -2.37; Hf 3.22 -4.13 -1.87; O 2.88 -5.48 -0.31", "rates": {"25 °C": {"free_energy_of_reaction_eV": 0.4}, "400 °C": {"free_energy_of_reaction_eV": 1.02}, "900 °C": {"free_energy_of_reaction_eV": 1.83}}}}, {"cell": 3, "atoms_M_and_X": [31, 42], "chosen_for": "a low top", "outcome": "Once put beside the bond, the molecule falls apart with no barrier. It was let go from a structure that the potential had relaxed with the molecule held together, which is no minimum, and which r²SCAN+rVV10 at 400 eV puts about 0.9 eV over the free gas. M and X stay bonded in the products.", "over_the_free_gas_and_the_bare_film_eV": {"products": {"r²SCAN+rVV10": -0.22, "r²SCAN": 0.26, "rev-vdW-DF2": 0.02, "PBE0-D3(BJ)": -0.41}}, "r²SCAN+rVV10": {"zero-point_energies_to_add_eV": {"products": 0.16}, "bare_film": {"M's_neighbours_Å": "O 1.92, O 2.05, O 2.10, O 2.12, O 2.12, O 2.39, O 2.75", "X's_neighbours_Å": "Hf 1.92, Hf 2.01", "angles_at_X_from_M_degrees": [113], "distances_Å": {"M–X": 1.92}, "Bader_charges": {"M": 2.59, "X": -1.23}, "gap_at_Γ_eV": {"r²SCAN+rVV10": 4.54, "PBE0-D3(BJ)": 6.44}}, "products": {"distances_Å": {"M–X": 2.07, "M–Y": 2.88, "Y–H": 2.02, "X–H": 0.98}, "Bader_charges": {"M": 2.61, "X": -1.31, "Y": -0.6, "H": 0.62}, "Y's_neighbours_Å": "Hf 2.79, Hf 2.88", "other_bonds_changed": {"made": {"Hf–Br(Y)": 1}}, "gap_at_Γ_eV": {"r²SCAN+rVV10": 3.99, "PBE0-D3(BJ)": 5.7}}, "atoms_about_M_in_the_products_Å": "Hf(M) 0.00 0.00 0.00; O -0.25 0.52 1.95; O -0.12 1.32 -1.56; O(X) -0.17 -1.72 -1.13; O -2.01 0.07 -0.56; O 1.63 -0.95 0.89; O 2.07 1.40 -0.03; H(H) -0.45 -2.45 -0.53; O 1.91 -0.59 -2.02; Br(Y) -1.24 -2.24 1.31; Hf -3.45 -1.41 -0.19; Hf 0.72 -2.29 -2.86; O -0.77 -0.84 -3.57; O -2.36 -1.29 3.73; O -0.39 -4.07 -2.29; O -3.25 -3.46 -0.53; O -0.14 -4.94 1.97; O -2.82 -4.02 2.85", "rates": {"25 °C": {"free_energy_of_reaction_eV": 0.4}, "400 °C": {"free_energy_of_reaction_eV": 1.01}, "900 °C": {"free_energy_of_reaction_eV": 1.79}}}}], "run_times": ["r²SCAN+rVV10 relaxation of the film alone, in VASP, 3 runs (108 atoms): 237 to 592 s each on 16 vCPUs (AMD EPYC, Intel Xeon).", "a search for the reaction's paths with the learned potential PET-MAD and D3(BJ), 3 runs (110 atoms): 8,674 to 9,015 s each on 8 vCPUs (AMD EPYC).", "r²SCAN+rVV10 search for the saddle and its two sides, in VASP, with the learned potential PET-MAD choosing the steps, 7 runs (110 atoms): 621 to 4,569 s each on 16 vCPUs (AMD EPYC, Intel Xeon).", "r²SCAN+rVV10 relaxation of the products, in VASP, with the learned potential PET-MAD choosing the steps, 7 runs (110 atoms): 286 to 648 s each on 16 vCPUs (AMD EPYC, Intel Xeon).", "single points in r²SCAN+rVV10, then rev-vdW-DF2, then r²SCAN, then PBE0-D3(BJ), in VASP, 11 runs (2 to 110 atoms): 338 to 5,176 s each on 16 vCPUs (AMD EPYC, Intel Xeon).", "r²SCAN+rVV10 vibrations of the reacting atoms, by finite differences, in VASP, 14 runs (108 to 110 atoms): 761 to 2,201 s each on 16 vCPUs (AMD EPYC, Intel Xeon).", "r²SCAN+rVV10 single points with no spin, opposed spins and as a triplet, in VASP, 7 runs (110 atoms): 1,124 to 3,001 s each on 16 vCPUs (AMD EPYC, Intel Xeon).", "r²SCAN+rVV10 relaxation of the film once the gas is taken out, in VASP, with the learned potential PET-MAD choosing the steps, 7 runs (108 atoms): 504 to 2,400 s each on 16 vCPUs (AMD EPYC, Intel Xeon).", "r²SCAN+rVV10 relaxation and vibrations of the free gas, in VASP (2 atoms): 370 s on 16 vCPUs (AMD EPYC)."]}